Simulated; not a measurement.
{"formula": "Th2Au", "space_group": "I4/mcm", "property": "surface energy and work function", "of": {"face": "(1 0 1)", "termination": "Th, with Au at 0.43 Å beneath it as cut"}, "method": {"name": "r²SCAN on a slab", "program": "dft", "known_error": "In our r²SCAN tests, work functions were 0.2 eV too low on average and up to 0.7 (37 faces of 16 crystals), and five elements' mean surface energies within 21% of measurement; compounds' are untested."}, "notes": ["The surface stress is rough: in our test on one face of a metal, it went from 0.8 to 1.9 N/m with the mesh and the thickness.", "The cut breaks 25.2 Th–Th (3.32 to 3.98 Å), 11.2 Th–Au (3.19 Å) and 2.8 Au–Au (3.02 Å) bonds per nm², for the two new faces together.", "The slab is bare and stoichiometric. A learned potential (PET-OMat) chose its cut and starting positions, from which r²SCAN relaxed it. A reconstruction may have been missed, and no other thickness was tried.", "The values leave out spin–orbit coupling."], "structure": {"cell": {"a": 7.461, "c": 6.03}, "sites": [["Th", "8h", 0.1573, 0.6573, 0], ["Au", "4a", 0, 0, 0.25]], "relaxed_in": "r²SCAN", "starting_structure": "a measured one from the Crystallography Open Database", "slab": {"atoms": 18, "thickness_A": 14.1, "surface_cell": {"a": 6.08, "b": 6.08, "gamma": 75.7}}}, "values": {"surface_energy_J_per_m2": 1.21, "work_function_eV": 3.2, "tensile_surface_stress_averaged_over_directions_N_per_m": 1.5, "outer_atoms_move_out_from_slab_middle_A": {"Th": -0.19}}, "ground_state": {"method": "r²SCAN", "program": "dft", "energy_above_hull_meV_per_atom": 0, "magnetic_order": "none"}, "run_times": {"this_property": ["The learned potential PET-OMat, first guess at the structure, which DFT may not use (6 atoms): 10 s on 4 vCPUs (AMD EPYC).", "The learned potential PET-OMat, screening and relaxations of candidate slabs, 3 runs (at most 112 atoms): from 27 s (1 face) to 2.9 min (13 faces) on 16 vCPUs, summing to 3.8 min.", "r²SCAN relaxation in a fixed cell, 5 runs (cell with vacuum): from 32 s (18 atoms, 36 k-points, 6 steps) to 3.8 min (36 atoms, 24 k-points, 6 steps) on 16 vCPUs (AMD EPYC), summing to 8.8 min.", "r²SCAN single point, 6 runs: from 32 s (18 atoms, 81 k-points, cell with vacuum) to 3.4 min (36 atoms, 54 k-points, cell with vacuum) on 16 vCPUs, summing to 9.5 min.", "r²SCAN single point, 3 runs (6 atoms): from 47 s (1,053 k-points) to 1.7 min (1,242 k-points) on 4 vCPUs (AMD EPYC), summing to 3.4 min.", "Together these used 6.1 vCPU-hours.", "These runs were for 5 cuts of its faces together."]}}